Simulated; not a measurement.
{"formula": "Fr2RbBr3", "space_group": "P-3m1", "property": "refractive index and optical absorption", "method": {"name": "r²SCAN+rVV10 by independent particles, moved to HSE06's gap, without excitons, local fields, phonons or spin–orbit coupling", "program": "dft", "known_error": "In our tests on 54 crystals with direct gaps over 1.2 eV, it missed the refractive index measured below the gap by 3% on average, while Abbe numbers were about a quarter too high, and absorption near the edge was often only half the measured."}, "notes": ["The onsets rest on HSE06's gap, which is too narrow in such halides, and leave out excitons, which lower a real edge and so take back part of that error. In our tests on five, that gap lay from 1.5 eV under the measured edge of absorption to 0.3 above it.", "The remaining notes are on the crystal's structure and ground state.", "Nearly all the compounds of Fr from which the hull is built are copies of like elements' compounds, so a missing competing phase is likelier than usual.", "The gap of a halide in r²SCAN+rVV10 is typically 25 to 35% too narrow, by our tests.", "With spin–orbit coupling a gap in r²SCAN+rVV10 is usually too narrow, so it needn't be nearer the real one than the gap without."], "caution": "Some of these results are doubtful; see the notes after them.", "values": {"refractive_index_at_long_wavelengths": 1.64, "electronic_permittivity": 2.69, "refractive_index_at_589_nm": 1.67, "refractive_index_at_589_nm_by_polarisation": {"across c": 1.66, "along c": 1.67}, "birefringence_at_long_wavelengths": 0.003, "birefringence_at_589_nm": 0.004, "abbe_number": 37, "onset_of_direct_absorption_at_1_per_μm_eV": 5.18, "onset_above_band_gap_eV": 0.03, "onset_of_direct_absorption_at_10_per_μm_eV": 6.1, "direct_absorption_at_589_nm_per_μm": 0, "efficiency_of_an_ideal_solar_cell_0.5_μm_thick_by_direct_absorption_percent": 0.0}, "structure": {"cell": {"a": 5.053, "c": 12.607}, "sites": [["Fr", "2d", "1/3", "2/3", 0.3238], ["Rb", "1a", 0, 0, 0], ["Br", "1b", 0, 0, 0.5], ["Br", "2d", "1/3", "2/3", 0.8528]], "relaxed_in": "r²SCAN+rVV10", "starting_structure": "a guess, made by putting other elements into another crystal's structure, with its cell estimated from like compounds, by learned potentials and a fit to DFT's volumes"}, "ground_state": {"method": "r²SCAN+rVV10", "program": "dft", "energy_above_hull_meV_per_atom": 42, "magnetic_order": "none"}, "notes_on_the_results": {"notes": ["Every transition is moved up by 0.68 eV, which makes the least direct gap 5.15 eV, as in HSE06. That is also its band gap.", "The transition across r²SCAN+rVV10's least direct gap, at Γ, is allowed: its Kane energy 2|p|²/m is 6.41 eV, as a mean over polarisations (6.2 across c and 6.8 along c). That is summed over the 3 transitions within about 0.03 eV of the lowest.", "The polarisations' onsets lie close together: their spread, from where one reaches 1 per μm to where all do, is 0.03 eV.", "Up to 12 eV, the mean ε₂, smoothed by 0.1 eV, has peaks of 3.2 at 8.0 eV and 4.1 at 9.8 eV.", "Spin–orbit coupling, which is left out, narrows the least direct gap by 0.21 eV, and may move the onsets by as much."]}, "run_times": {"this_property": ["HSE06 single point with band energies (6 atoms, 36 k-points, bands at 5 k-points): 28 s on 16 vCPUs (Intel Xeon).", "r²SCAN+rVV10 single point with independent-particle optics, 2 runs (6 atoms, 72 k-points): 23 s (1 k-point for the optics, 21 empty bands) and 8.9 min (46 empty bands, k·p interpolation between the k-points) on 4 vCPUs (Intel Xeon).", "Together these used 45 vCPU-minutes."]}}